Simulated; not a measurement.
{"material": "amorphous SiO₂/largely crystalline HfO₂ with an oxide layer of Ce", "family": "dipole layers between amorphous silica and largely crystalline hafnia", "design": {"dopant": "Ce", "codopant": null, "share": 50}, "added_cations_1e14_per_cm2": {"Ce": 7.26}, "method": "Learned potentials made this structure. NEP89 quenched the two films, and PET-MAD relaxed them, and then, with every mass set to 25 u, melted the middle of the stack at 5000 K, held it at 3200 K for 4.5 ps, cooled it to 1400 K in 9 ps and then to 100 K, and relaxed it. r²SCAN at 500 eV (PAW, Γ point, dipole correction) then relaxed it for up to 12 steps, towards 0.12 eV/Å. Atoms tagged 0 stayed where the potentials put them, and those tagged 2 moved as one body. The undoped stacks' and crystalline oxides' values were calculated beforehand in the DFT code, with the same PAW files. A threshold shift is the vacuum step of a blank, which is the same stack with a layer of HfO₂, less this stack's.", "check_against_measurements": "This method missed its check: for six elements, differences between mean shifts were 0.32 V off, where 0.25 was allowed and predicting no change gives 0.44. That supports a large change's direction, and not its size. The other quantities are unchecked. No measured shift was compared for Ce.", "limits": "There is no silicon channel, gate metal or fixed charge, and the layer was put at the interface by hand. The potentials have no explicit long-range electrostatics. PET-MAD's energies favour large dipoles more than r²SCAN's do, so it probably exaggerates differences between layers. The slab's free faces can set its gap. The melt's height is fixed by an assumed volume for each oxide, which the added thickness mostly repeats.", "note": "This is one small glass. Its step scatters from glass to glass by 0.6 to 1.2 V, depending on the layer, so only the mean of many is a prediction. A state's shares are as the DFT code divides it among the atoms, and another division would give other shares.", "zero_of_the_shifts": "The blank only adds HfO₂ to HfO₂, which should shift nothing, yet its vacuum step lies 0.26 ± 0.05 V from that of the stack with no layer, for an unknown cause. So the zero of these shifts is unsure by about that much, and those from the blank were mostly more negative than the measured ones.", "threshold_shift_of_all_cells_V": {"mean": -0.481, "standard_error": 0.057, "cells": 124, "mean_from_the_stack_with_no_layer": -0.22}, "r2SCAN": {"vacuum_step_hafnia_less_silica_eV": -1.53, "slab_gap_eV": 1.714, "highest_filled_state_shares": {"O": 0.95, "Si": 0.0, "Hf": 0.04, "Ce": 0.0}, "lowest_empty_state_shares": {"O": 0.03, "Si": 0.0, "Hf": 0.0, "Ce": 0.97}, "threshold_shift_V": 0.24, "largest_force_left_eV_per_angstrom": 0.057, "dopants": {"Ce": {"effective_coordination_number": 5.31, "oxygen_bond_angstrom": 2.241, "share_of_its_oxygens_on_Si": 0.34, "share_of_its_oxygens_on_Hf": 0.5}}, "Si_O_Si_bridges": 43, "oxygens_on_one_Si": 10, "O_O_bonds": 0}, "structure_from_the_learned_potentials": {"cell_angstrom": [10.5, 10.5, 29.0], "elements": "O O O Si O Si Si Si Si O O O Si O O Si O O Si O Si O O Si O Si O Si O Si O O O O O Si O O Si O Si O O O O O O Si O O O O O O O Si O Si Si Si Si O Si O O O O O Si O O O O Hf O Hf Hf O O O O O O O O O Hf Hf O O O Hf O Hf O O O O Hf O Hf O O O Hf O Hf Hf O O O O Hf Hf Hf O Hf Hf O Hf O O O Hf Hf Hf O O O Hf O Hf O O O O O O O O Hf O O O Ce O O O O O Ce Ce O O Ce O Ce O O Ce O O O O Ce Ce O O", "tags": "101001111001011111000011000010001111110101010010000100011110101101010100221221221222211121211122222122112111212212211112111122121221112121111222111111111111111111111111", "positions_angstrom": [[2.879, 5.22, 10.124], [8.64, 5.703, 7.452], [2.548, 9.953, 8.946], [5.654, 4.928, 6.642], [6.681, 10.021, 8.752], [6.139, 1.04, 9.059], [9.547, 4.254, 10.917], [3.858, 5.801, 11.308], [1.599, 4.805, 9.196], [6.353, 4.644, 8.089], [8.553, 8.902, 7.334], [1.112, 2.333, 12.381], [1.719, 0.686, 8.433], [0.526, 10.306, 11.534], [7.794, 7.126, 13.006], [0.124, 8.955, 10.759], [5.057, 0.915, 10.227], [2.964, 0.675, 11.764], [2.967, 1.622, 5.864], [2.766, 3.223, 5.553], [8.082, 9.222, 8.831], [2.188, 3.916, 7.922], [7.198, 7.86, 9.508], [1.474, 1.126, 11.362], [8.873, 7.211, 5.305], [7.969, 4.474, 8.299], [9.904, 9.843, 5.293], [2.728, 4.519, 6.507], [9.962, 7.947, 11.804], [0.227, 0.651, 5.834], [0.451, 7.987, 6.674], [4.494, 1.259, 5.371], [8.956, 2.891, 11.606], [9.428, 9.416, 9.705], [8.429, 4.642, 9.811], [2.784, 8.426, 9.235], [1.334, 1.531, 9.763], [5.964, 8.585, 11.718], [8.563, 2.838, 5.911], [4.187, 4.648, 12.448], [8.208, 5.837, 5.881], [7.375, 1.908, 9.718], [2.876, 1.287, 7.458], [6.372, 3.517, 11.582], [8.455, 3.114, 7.525], [5.592, 3.574, 5.777], [8.093, 4.788, 16.313], [9.53, 8.482, 6.12], [0.432, 0.506, 7.45], [6.58, 5.996, 5.834], [1.726, 0.815, 5.172], [1.422, 8.158, 10.138], [4.114, 5.325, 6.768], [0.811, 6.047, 8.461], [7.326, 1.817, 5.496], [5.763, 7.751, 10.286], [6.434, 4.068, 14.196], [5.476, 3.715, 12.906], [6.456, 8.017, 13.189], [1.43, 6.865, 7.209], [7.445, 2.3, 11.3], [1.761, 5.754, 6.058], [9.365, 6.825, 12.767], [0.482, 4.137, 10.169], [8.563, 4.352, 5.225], [5.326, 6.231, 10.698], [5.712, 1.647, 7.609], [4.327, 8.324, 9.73], [5.797, 2.002, 6.038], [4.766, 4.801, 16.28], [2.737, 7.598, 7.839], [9.898, 2.016, 5.53], [8.249, 2.904, 22.015], [9.723, 9.902, 23.399], [4.584, 8.024, 16.186], [9.725, 2.903, 23.4], [1.886, 8.152, 22.296], [6.869, 8.193, 20.069], [0.519, 4.651, 23.767], [2.999, 6.402, 22.012], [9.288, 2.944, 18.076], [5.72, 6.404, 21.818], [8.578, 1.154, 23.828], [3.326, 4.653, 23.826], [8.247, 6.406, 22.016], [2.133, 5.54, 14.671], [5.501, 2.871, 19.726], [2.885, 4.544, 18.583], [0.518, 8.153, 23.77], [6.704, 6.282, 18.206], [5.718, 9.903, 21.818], [5.424, 9.938, 19.671], [1.588, 1.151, 20.212], [0.214, 6.422, 19.68], [0.472, 2.902, 21.811], [5.767, 1.152, 23.775], [3.001, 2.903, 22.011], [8.578, 8.155, 23.828], [4.472, 2.902, 23.402], [4.077, 2.812, 18.134], [7.136, 1.154, 22.303], [3.325, 1.154, 23.825], [9.564, 8.12, 19.902], [6.722, 2.942, 18.11], [7.137, 4.654, 22.302], [6.676, 9.966, 18.006], [5.369, 6.412, 19.727], [0.158, 9.873, 19.662], [0.47, 9.902, 21.813], [4.344, 4.575, 20.006], [0.47, 6.403, 21.813], [8.579, 4.655, 23.827], [8.086, 8.153, 18.389], [7.134, 8.154, 22.305], [1.888, 4.651, 22.296], [4.295, 1.147, 20.029], [8.141, 1.189, 18.309], [2.798, 1.161, 18.603], [6.881, 4.601, 20.157], [4.47, 9.902, 23.403], [1.496, 10.103, 18.16], [1.4, 5.962, 18.011], [1.641, 4.662, 20.188], [8.113, 4.64, 18.453], [1.887, 1.153, 22.296], [9.723, 6.403, 23.399], [1.57, 8.088, 20.012], [5.767, 4.652, 23.772], [0.05, 3.835, 15.034], [4.47, 6.401, 23.402], [5.722, 2.902, 21.818], [5.908, 9.486, 16.084], [4.093, 10.121, 18.004], [4.366, 8.218, 19.795], [3.325, 8.153, 23.824], [9.586, 1.168, 19.834], [0.518, 1.154, 23.767], [6.881, 1.148, 20.059], [3.086, 6.952, 12.105], [9.593, 4.679, 19.899], [0.169, 2.904, 19.69], [2.998, 9.903, 22.012], [8.247, 9.904, 22.015], [5.766, 8.153, 23.777], [3.114, 7.623, 14.185], [5.133, 0.748, 15.632], [7.054, 1.133, 12.329], [4.598, 2.453, 13.47], [10.064, 6.862, 14.208], [2.874, 2.667, 15.592], [2.858, 8.196, 17.964], [4.922, 0.358, 12.357], [9.591, 5.359, 12.097], [9.321, 6.454, 18.037], [2.149, 3.464, 13.92], [1.588, 2.875, 18.263], [8.636, 3.048, 15.099], [6.527, 9.333, 14.118], [9.188, 9.877, 18.138], [5.068, 2.714, 15.964], [7.979, 1.474, 16.189], [7.397, 8.023, 16.384], [3.749, 9.422, 13.693], [1.696, 7.81, 16.056], [0.372, 6.036, 15.954], [6.267, 6.146, 15.839], [5.419, 6.953, 13.849], [3.92, 6.283, 18.268]]}, "structure_after_r2SCAN": {"cell_angstrom": [10.5, 10.5, 29.0], "elements": "O O O Si O Si Si Si Si O O O Si O O Si O O Si O Si O O Si O Si O Si O Si O O O O O Si O O Si O Si O O O O O O Si O O O O O O O Si O Si Si Si Si O Si O O O O O Si O O O O Hf O Hf Hf O O O O O O O O O Hf Hf O O O Hf O Hf O O O O Hf O Hf O O O Hf O Hf Hf O O O O Hf Hf Hf O Hf Hf O Hf O O O Hf Hf Hf O O O Hf O Hf O O O O O O O O Hf O O O Ce O O O O O Ce Ce O O Ce O Ce O O Ce O O O O Ce Ce O O", "tags": "101001111001011111000011000010001111110101010010000100011110101101010100221221221222211121211122222122112111212212211112111122121221112121111222111111111111111111111111", "positions_angstrom": [[2.893, 5.147, 10.051], [8.64, 5.703, 7.452], [2.548, 9.969, 8.986], [5.654, 4.928, 6.642], [6.681, 10.021, 8.752], [6.124, 1.02, 9.06], [9.57, 4.238, 10.877], [3.914, 5.774, 11.136], [1.584, 4.789, 9.163], [6.353, 4.644, 8.089], [8.553, 8.902, 7.334], [0.751, 2.263, 12.379], [1.719, 0.686, 8.433], [0.671, 10.226, 11.519], [7.81, 7.011, 12.776], [0.154, 8.924, 10.725], [5.095, 0.882, 10.285], [2.909, 1.154, 12.015], [2.967, 1.622, 5.864], [2.766, 3.223, 5.553], [8.082, 9.222, 8.831], [2.188, 3.916, 7.922], [7.233, 7.826, 9.398], [1.421, 1.163, 11.378], [8.873, 7.211, 5.305], [7.969, 4.474, 8.299], [9.904, 9.843, 5.293], [2.728, 4.519, 6.507], [10.043, 7.924, 11.806], [0.227, 0.651, 5.834], [0.451, 7.987, 6.674], [4.494, 1.259, 5.371], [8.907, 2.927, 11.598], [9.414, 9.42, 9.741], [8.44, 4.651, 9.804], [2.794, 8.431, 9.212], [1.335, 1.527, 9.772], [6.0, 8.564, 11.553], [8.563, 2.838, 5.911], [4.245, 4.653, 12.295], [8.208, 5.837, 5.881], [7.442, 1.794, 9.692], [2.876, 1.287, 7.458], [6.316, 3.462, 11.305], [8.455, 3.114, 7.525], [5.592, 3.574, 5.777], [8.238, 4.441, 15.929], [9.53, 8.482, 6.12], [0.432, 0.506, 7.45], [6.58, 5.996, 5.834], [1.726, 0.815, 5.172], [1.418, 8.12, 10.074], [4.114, 5.325, 6.768], [0.811, 6.047, 8.461], [7.326, 1.817, 5.496], [5.782, 7.739, 10.133], [6.665, 4.073, 13.843], [5.558, 3.745, 12.686], [6.488, 7.912, 12.968], [1.43, 6.865, 7.209], [7.439, 2.272, 11.237], [1.761, 5.754, 6.058], [9.402, 6.78, 12.704], [0.487, 4.08, 10.123], [8.563, 4.352, 5.225], [5.36, 6.205, 10.499], [5.712, 1.647, 7.609], [4.358, 8.349, 9.625], [5.797, 2.002, 6.038], [4.933, 4.599, 15.882], [2.737, 7.598, 7.839], [9.898, 2.016, 5.53], [8.459, 2.627, 21.641], [9.932, 9.626, 23.026], [4.675, 7.776, 15.892], [9.934, 2.626, 23.026], [2.095, 7.876, 21.922], [7.08, 7.93, 19.683], [0.728, 4.374, 23.393], [3.208, 6.126, 21.638], [9.498, 2.678, 17.778], [5.929, 6.128, 21.444], [8.787, 0.878, 23.454], [3.536, 4.376, 23.452], [8.457, 6.13, 21.642], [2.187, 5.308, 14.328], [5.709, 2.609, 19.374], [3.1, 4.284, 18.247], [0.728, 7.877, 23.396], [6.913, 6.001, 17.833], [5.928, 9.627, 21.445], [5.64, 9.699, 19.316], [1.802, 0.878, 19.827], [0.407, 6.154, 19.322], [0.682, 2.626, 21.438], [5.976, 0.876, 23.401], [3.21, 2.627, 21.637], [8.788, 7.879, 23.454], [4.682, 2.625, 23.028], [4.295, 2.576, 17.796], [7.345, 0.878, 21.93], [3.535, 0.877, 23.451], [9.767, 7.859, 19.516], [6.919, 2.66, 17.745], [7.347, 4.377, 21.928], [6.913, 9.779, 17.674], [5.582, 6.148, 19.357], [0.378, 9.614, 19.287], [0.679, 9.625, 21.439], [4.547, 4.31, 19.673], [0.68, 6.127, 21.439], [8.788, 4.379, 23.453], [8.296, 7.91, 18.014], [7.343, 7.878, 21.931], [2.097, 4.375, 21.922], [4.488, 0.87, 19.641], [8.372, 0.942, 17.946], [3.004, 0.908, 18.199], [7.084, 4.322, 19.776], [4.679, 9.626, 23.029], [1.738, 9.829, 17.799], [1.602, 5.69, 17.674], [1.839, 4.387, 19.829], [8.312, 4.356, 18.069], [2.096, 0.877, 21.922], [9.933, 6.127, 23.025], [1.779, 7.814, 19.649], [5.977, 4.376, 23.398], [0.196, 3.576, 14.799], [4.68, 6.125, 23.028], [5.931, 2.626, 21.444], [5.919, 9.32, 15.89], [4.375, 9.905, 17.524], [4.585, 7.985, 19.392], [3.535, 7.876, 23.45], [9.795, 0.883, 19.476], [0.727, 0.877, 23.393], [7.098, 0.898, 19.704], [3.152, 6.968, 11.871], [9.79, 4.436, 19.525], [0.378, 2.641, 19.335], [3.207, 9.627, 21.638], [8.456, 9.628, 21.642], [5.975, 7.876, 23.403], [3.213, 7.388, 13.983], [5.341, 0.577, 15.127], [7.126, 1.243, 12.426], [4.735, 2.511, 13.362], [9.955, 6.794, 14.203], [3.041, 2.374, 15.376], [3.044, 7.911, 17.626], [4.947, 0.301, 12.464], [9.704, 5.322, 12.061], [9.511, 6.195, 17.631], [2.326, 3.117, 13.664], [1.794, 2.612, 17.91], [8.808, 2.78, 14.465], [6.567, 9.192, 13.922], [9.419, 9.62, 17.741], [5.315, 2.533, 15.692], [8.19, 1.367, 15.773], [7.455, 7.841, 16.071], [3.753, 9.336, 13.454], [1.853, 7.548, 15.765], [0.509, 5.702, 15.676], [6.51, 5.933, 15.482], [5.47, 6.806, 13.574], [4.133, 6.007, 17.936]]}, "run_times": ["melt and quench of 2 cells with the learned potential PET-MAD, 64 runs (168 atoms): 2,114 to 5,692 s each on 4 vCPUs (AMD EPYC, Intel Xeon).", "r²SCAN relaxation, 128 runs (168 atoms): 595 to 18,327 s each on 16 vCPUs (AMD EPYC, Intel Xeon).", "HSE06 single point, 4 runs (168 atoms): 548 to 1,435 s each on 16 vCPUs (AMD EPYC, Intel Xeon)."]}